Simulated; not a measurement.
{"formula": "Nb4N3", "space_group": "I4/mmm", "property": "surface energy and work function", "of": {"face": "(1 0 1)", "termination": "half a plane of Nb, with NbN at 0.96 Å beneath it as cut"}, "method": {"name": "r²SCAN on a slab", "program": "dft", "known_error": "In our r²SCAN tests, work functions were 0.2 eV too low on average and up to 0.7 (37 faces of 16 crystals), and five elements' mean surface energies within 21% of measurement; compounds' are untested."}, "notes": ["The surface stress is rough: in our test on one face of a metal, it went from 0.8 to 1.9 N/m with the mesh and the thickness.", "The cut leaves half of one plane on each side, and a face that ends in a whole plane can have very different values.", "The cut breaks 47.0 Nb–Nb (3.02 to 3.14 Å) and 18.8 Nb–N (2.16 to 2.20 Å) bonds per nm², for the two new faces together.", "The slab is bare and stoichiometric. A learned potential (PET-OMat) chose its cut and starting positions, from which r²SCAN relaxed it. A reconstruction may have been missed, and no other thickness was tried."], "values": {"surface_energy_J_per_m2": 2.62, "work_function_eV": 3.32, "tensile_surface_stress_averaged_over_directions_N_per_m": 0.9, "outer_atoms_move_out_from_slab_middle_A": {"Nb": -0.29}}, "structure": {"cell": {"a": 4.394, "c": 8.622}, "sites": [["Nb", "4c", 0, 0.5, 0], ["Nb", "4e", 0, 0, 0.2596], ["N", "2a", 0, 0, 0], ["N", "4d", 0, 0.5, 0.25]], "relaxed_in": "r²SCAN", "starting_structure": "a calculated one from the Materials Project", "slab": {"atoms": 56, "thickness_A": 15.7, "surface_cell": {"a": 5.31, "b": 8.18, "gamma": 101.9}}}, "ground_state": {"method": "r²SCAN", "program": "dft", "energy_above_hull_meV_per_atom": 80, "magnetic_order": "none"}, "notes_on_the_results": {"notes": ["Another cut of this face gives 2.62 J/m², as the mean of its two sides."]}, "run_times": {"this_property": ["The learned potential PET-OMat, screening and relaxations of candidate slabs, 3 runs (at most 112 atoms): from 30 s (1 face) to 2.1 min (12 faces) on 16 vCPUs, summing to 3.4 min.", "r²SCAN relaxation in a fixed cell, 4 runs (cell with vacuum): from 53 s (28 atoms, 81 k-points, 5 steps) to 7.5 min (56 atoms, 35 k-points, 6 steps) on 16 vCPUs, summing to 14 min.", "r²SCAN single point, 6 runs: from 20 s (7 atoms, 2,730 k-points) to 87 s (56 atoms, 77 k-points, cell with vacuum) on 16 vCPUs, summing to 4.5 min.", "r²SCAN single point, 2 runs (7 atoms): 26 s (2,704 k-points) and 69 s (2,873 k-points) on 4 vCPUs (AMD EPYC).", "Together these used 6.0 vCPU-hours.", "These runs were for 4 cuts of its faces together."]}}